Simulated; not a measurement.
{"formula": "Sr8Ag2Ga", "space_group": "Cm", "property": "relaxed structure and formation energy", "method": {"name": "r²SCAN", "program": "dft", "known_error": "On alloys and other crystals with few anions or none in our tests, it missed measured formation enthalpies by 0.05 eV per atom and volumes by 1.5% on average. Its competing phases and elements may have used any of our builds. Put on one zero, their energies agreed within 0.13 meV per atom in nine of ten, but about one magnetic run in fifty ended in another state."}, "notes": ["A learned potential took the relaxation's first steps, and DFT finished it. No distortion of lower symmetry was looked for, except any that an order of spins or orbitals brings, so the crystal may be unstable against one.", "The hull is built from a list of measured and predicted phases of these elements, in the same method. Most of those were relaxed by a learned potential and then loosely by DFT, which in a few left the potential's cell as it was.", "In our tests the cohesive energies of 22 transition metals missed by 0.4 eV per atom on average, and a compound carries its elements' errors in proportion.", "The states at the Fermi level are averaged over about 0.1 eV.", "A label such as Sr1 counts that element's sites, in the structure's order.", "The formation energy is relative to fcc Sr (ferromagnetic in r²SCAN, unlike the real metal; the moments lower that metal by about 8 meV per Sr atom), fcc Ag and α-Ga.", "Our list of phases has no other structure of this formula, so none was compared.", "r²SCAN can give a metal moments that are too large, or that the real one lacks, and can choose the wrong order."], "values": {"formation_energy_eV_per_atom": -0.122, "energy_above_hull_meV_per_atom": 79, "cohesive_energy_eV_per_atom": 2.21, "band_gap_eV": 0.0, "states_at_fermi_level_per_eV_per_atom": 0.69, "unenhanced_sommerfeld_coefficient_mJ_per_K2_per_mol_of_atoms": 1.61, "density_g_per_cm3": 3.48, "volume_Å3_per_atom": 42.81, "magnetic_order": "ferrimagnetic", "kind_of_order_is_decided_in_this_method": true, "net_moment_μB_per_formula_unit": 0.02, "dimensions_of_bonding": 3, "is_polar": true, "nearest_neighbours_Å": {"Sr–Ag": 3.21, "Sr–Ga": 3.28}, "neighbours": {"Sr1 and Sr2": "1 Ga at 3.47 to 3.69 Å, 2 Ag at 3.40 to 3.54 Å and 10 Sr at 4.03 to 4.48 Å", "Sr3": "1 Ga at 3.33 Å, 2 Ag at 3.78 and 4.07 Å and 8 Sr at 4.00 to 4.44 Å", "Sr4 and Sr5": "2 Ag at 3.21 to 3.30 Å, 1 Ga at 3.28 to 3.36 Å and 9 Sr at 3.73 to 4.48 Å", "Ag": "8 Sr at 3.21 to 4.07 Å", "Ga": "8 Sr at 3.28 to 3.69 Å"}, "lowest_mixture_of_other_formulas": [{"formula": "Sr5Ag2", "space_group": "C2/c", "share_of_atoms": 0.636, "formation_energy_eV_per_atom": -0.168, "structure_is_from": "Alexandria"}, {"formula": "Sr8Ga7", "space_group": "P2_13", "share_of_atoms": 0.195, "formation_energy_eV_per_atom": -0.481, "structure_is_from": "the Materials Project"}, {"formula": "Sr", "share_of_atoms": 0.169}], "energy_above_that_mixture_meV_per_atom": 79}, "structure": {"cell": {"a": 9.671, "b": 14.355, "c": 7.168, "beta": 108.81}, "sites": [["Sr", "2a", 0, 0, 0], ["Sr", "2a", 0.2916, 0, 0.6256], ["Sr", "4b", 0.1379, 0.2959, 0.7978], ["Sr", "4b", 0.3549, 0.3702, 0.3988], ["Sr", "4b", 0.436, 0.1342, 0.1854], ["Ag", "4b", 0.1558, 0.1849, 0.3275], ["Ga", "2a", 0.6466, 0, 0.0225]], "relaxed_in": "r²SCAN", "before_relaxation": {"source": "a calculated one from the Alexandria database", "space_group": "Cm", "cell": {"a": 9.819, "b": 14.625, "c": 6.872, "beta": 108.6}, "sites": [["Sr", "2a", 0, 0, 0], ["Sr", "2a", 0.2878, 0, 0.6297], ["Sr", "4b", 0.14, 0.2889, 0.8094], ["Sr", "4b", 0.3517, 0.3707, 0.4018], ["Sr", "4b", 0.4375, 0.1309, 0.1988], ["Ag", "4b", 0.1496, 0.1872, 0.3202], ["Ga", "2a", 0.645, 0, 0.0068]]}}, "run_times": {"relaxation_and_ground_state": ["The learned potential PET-MAD, first guess at the structure, which DFT may not use (11 atoms): 11 s on 4 vCPUs (AMD EPYC).", "r²SCAN single point, 2 runs (11 atoms): 19 s (80 k-points, light settings) and 80 s (24 k-points, spin-polarised) on 4 vCPUs (AMD EPYC).", "r²SCAN single point, 2 runs (11 atoms, 80 k-points, spin-polarised, light settings): 32 to 37 s each on 16 vCPUs (AMD EPYC).", "r²SCAN relaxation, 4 runs (11 atoms): from 32 s (96 k-points, 6 steps) to 3.0 min (96 k-points, spin-polarised, 7 steps) on 16 vCPUs (AMD EPYC), summing to 5.5 min.", "r²SCAN single point with band energies (11 atoms, 200 k-points, bands at 159 k-points, spin-polarised): 2.6 min on 16 vCPUs (AMD EPYC).", "Together these used 2.6 vCPU-hours."]}}